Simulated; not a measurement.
{"formula": "V3RuRh4", "space_group": "Amm2", "property": "magnetic moments under pressure", "method": {"name": "r²SCAN, from cells of slightly less and more volume with the shape and atoms relaxed, at 0 K", "program": "dft", "known_error": "In our tests of r²SCAN on three strongly magnetic metals, the net moment's fall with pressure was within 12% of the measured one in two of them, but three times too small in YFe₂, and in 29 crystals whose d ln m/d ln V was 1 or more, another meta-GGA found no magnetic order in half, and typically differed by a factor of two in the rest."}, "notes": ["The remaining notes are on the crystal's structure and ground state.", "r²SCAN can give a metal moments that are too large, or that the real one lacks, and can choose the wrong order."], "caution": "The crystal's structure or ground state is in some doubt; see the notes after the results.", "values": {"log_moment_slope_with_log_volume": 3.61, "hydrostatic_bulk_modulus_GPa": 256}, "structure": {"cell": {"a": 4.291, "b": 5.391, "c": 9.324}, "sites": [["V", "2a", 0, 0, 0], ["V", "2a", 0, 0, 0.492], ["V", "2b", 0.5, 0, 0.6722], ["Ru", "2b", 0.5, 0, 0.1636], ["Rh", "4d", 0, 0.2503, 0.7409], ["Rh", "4e", 0.5, 0.2494, 0.9192]], "relaxed_in": "r²SCAN", "starting_structure": "a calculated one, made by putting other elements into a structure from the Materials Project or the Crystallography Open Database and relaxing it with the learned potential PET-OMat"}, "ground_state": {"method": "r²SCAN", "program": "dft", "energy_above_hull_meV_per_atom": 32, "magnetic_order": "antiferromagnetic", "kind_of_order_is_decided_in_this_method": false}, "notes_on_the_results": {"notes": ["With 2% less and more volume (steps of 0.02 in ln V), and the shape and atoms relaxed, in the same magnetic order, the pressure changes by +5.37 and −4.86 GPa, which is a bulk modulus of 256 GPa. Each 1% of volume changes a by 0.28%, b by 0.35% and c by 0.36%.", "The integral of the spin density's size, which is 0.31 μB per atom, changes by −6.57% when squeezed and by +7.86% when stretched, so d ln m/d ln V is 3.61.", "The remaining notes are on the crystal's structure and ground state.", "The magnetic order is undecided, since the lowest states are too close to rank with confidence."]}, "run_times": {"this_property": ["r²SCAN relaxation in a fixed cell, 7 runs (16 atoms, 420 k-points, spin-polarised): from 1.8 min (3 steps) to 2.8 min (4 steps) on 16 vCPUs, summing to 16 min."]}}